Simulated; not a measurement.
{"formula": "BaInPbH", "space_group": "P3m1", "property": "band gap", "method": {"name": "HSE06, without phonons or spin–orbit coupling, but for the values that name the coupling", "program": "dft", "known_error": "In our tests on 27 semiconductors to which it gave under 1 eV, HSE06 missed the measured gap by 0.2 eV on average."}, "notes": ["The change that spin–orbit coupling makes to the gap is from HSE06 made self-consistent with it.", "In our tests on 16 gaps under 4 eV, HSE06 with the coupling was 0.2 eV narrower than measured on average, and it can be 1 eV narrower in an ionic crystal."], "caution": "Some of these results are doubtful; see the notes after them.", "structure": {"cell": {"a": 4.833, "c": 5.346}, "sites": [["Ba", "1a", 0, 0, 0], ["In", "1b", "1/3", "2/3", 0.4244], ["Pb", "1c", "2/3", "1/3", 0.5799], ["H", "1b", "1/3", "2/3", 0.0646]], "relaxed_in": "r²SCAN+rVV10", "starting_structure": "a calculated one from the Alexandria database"}, "values": {"band_gap_eV": 0.2, "gap_type": "direct", "valence_top_at": "A", "conduction_bottom_at": "A", "least_direct_gap_eV": 0.2, "band_gap_with_spin_orbit_eV": 0.0}, "ground_state": {"method": "r²SCAN+rVV10", "program": "dft", "energy_above_hull_meV_per_atom": 4, "band_gap_eV": 0.11, "band_gap_with_spin_orbit_eV": 0.0, "magnetic_order": "none"}, "notes_on_the_results": {"notes": ["With the coupling, any gap is under 0.05 eV."]}, "run_times": {"this_property": ["HSE06 single point with band energies, 4 runs (4 atoms, 144 k-points): from 11 s (bands at 1 k-point) to 19 s (bands at 3 k-points) on 16 vCPUs, summing to 59 s.", "HSE06+SOC single point with band energies (4 atoms, 144 k-points, bands at 1 k-point): 62 s on 16 vCPUs (AMD EPYC).", "Together these used 32 vCPU-minutes."]}}